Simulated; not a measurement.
{"formula": "Al2GeO4F2", "space_group": "Pnma", "property": "point defect", "of": {"defect": "Cr on Al's site"}, "method": {"name": "r²SCAN supercell at one k-point, searched from several starting structures in PBEsol, relaxed in VASP, given its energies by single points in our DFT code, corrected for its size, and set against HSE06's band edges", "program": "VASP 6.6.1 for the supercells' structures, with our DFT code for their energies, our DFT code for the band edges and the permittivity, and pydefect 0.10.1 for the correction", "known_error": "Twenty-nine levels of Ti to Cu, nearly all in tetrahedral semiconductors, were 0.2 eV from measured ones on average, but both in gaps of over 3.5 eV were 0.8 too high; formation energies were 0.5 eV off for Schottky and Frenkel pairs, nearly all in halides, and a like calculation of neutral oxygen vacancies was 0.8 eV off. All those tests but the oxygen vacancies' had VASP's energies for the supercells, and not our DFT code's. The cells weren't relaxed again in our DFT code, which would usually change the energies only slightly. A capture's relaxation and emission peak are more sensitive to that."}, "notes": ["Charges from +3 to −1 were calculated, in a supercell of 72 atoms whose images lie 9.5 Å apart. There, at one mean-value k-point, away from Γ, VASP relaxed 27 defect structures with PBEsol, and then, with r²SCAN, the best at each charge that the defect held. A relaxation stops, often at its first step in the second functional, once it is predicted to gain under 4 meV more in the first or 8 meV in the second, and that gain is counted. One that runs out of steps may have up to 50 meV left. The size correction (after Kumagai and Oba) uses a static permittivity of 6.6 to 7.0 by axis.", "The remaining notes are on the crystal's structure and ground state.", "The gap in r²SCAN is typically 20 to 30% too narrow, by our tests."], "values": {"host_band_gap_eV": 6.47, "stable_charges": [2, 1, 0, -1], "further_charges_may_be_stable": true, "transition_levels": [{"charges": "+2/+1", "above_valence_band_eV": 0.17, "below_conduction_band_eV": 6.3}, {"charges": "+1/0", "above_valence_band_eV": 1.61, "below_conduction_band_eV": 4.85}, {"charges": "0/-1", "above_valence_band_eV": 6.36, "below_conduction_band_eV": 0.11}], "formation_energy_with_fermi_level_at_valence_band_top_eV": {"+3": -0.79, "+2": -1.68, "+1": -1.51, "0": 0.1, "-1": 6.45}, "formation_energy_with_fermi_level_in_mid_gap_eV": 0.1, "growth_for_these_energies": {"favours_the_defect": "most", "chemical_potentials_from_elements_at_0_K_eV": {"Cr": -2.0, "Al": -4.59}, "in_equilibrium_with": ["solid AlF₃ from the Materials Project", "solid GeO₂ from the Materials Project", "solid Cr₂O₃ from the Materials Project"]}, "unpaired_electrons": {"+2": 1, "+1": 2, "0": 3, "-1": 4}, "capture_of_a_carrier": {"charge_before": 1, "captures": "electron", "zero_phonon_line_eV": 4.85, "relaxation_energy_eV": 1.1, "mean_phonon_energy_meV": 91, "huang_rhys_factor": null, "classical_barrier_to_nonradiative_capture_eV": null, "emission_peak_if_radiative_eV": 3.76, "emission_width_at_300_K_eV": 0.77}}, "structure": {"cell": {"a": 8.988, "b": 8.529, "c": 4.758}, "sites": [["Al", "8d", 0.131, 0.082, 0.093], ["Ge", "4c", 0.4399, 0.25, 0.9003], ["O", "4c", 0.0345, 0.25, 0.2786], ["O", "4c", 0.2462, 0.25, 0.9563], ["O", "8d", 0.0088, 0.5838, 0.2063], ["F", "8d", 0.249, 0.5534, 0.8959]], "relaxed_in": "r²SCAN", "starting_structure": "a measured one from the Crystallography Open Database"}, "ground_state": {"method": "r²SCAN", "program": "our DFT code", "energy_above_hull_meV_per_atom": 0, "magnetic_order": "none"}, "notes_on_the_results": {"notes": ["Aligned by the mean electrostatic potential, HSE06's valence-band top lies 0.92 eV below r²SCAN's, and its conduction-band bottom 0.30 eV above r²SCAN's, whose gap is 5.25 eV with the supercell's settings. Unless it is said below, a deep level stays put while those edges move, so its depth changes by that edge's shift.", "The formation energies and levels are from single points in our DFT code with r²SCAN, at the same k-point, on the structures that VASP relaxed: the perfect cell's and the defect's at charges of +3, +2, +1, 0 and −1. The elements' energies are our DFT code's too, as the chemical potentials are. The structures, the spins, the orbitals that decide which states count and the relaxation that follows a capture are VASP's. So are r²SCAN's own gap and band edges above, and the energy by which the perfect crystal traps a carrier, which therefore compares only roughly with the energies here.", "At a charge of +2, with one unpaired electron and 73% of the atoms' spin on one Cr, it has 4 O at 1.79 to 1.88 Å and 2 F at 1.87 Å, where Al had 2 F at 1.82 Å and 4 O at 1.87 to 1.90 Å. At a charge of +1, with two unpaired electrons and 91% of the atoms' spin on one Cr, it has 4 O at 1.83 to 1.92 Å and 2 F at 1.88 Å, where Al had 2 F at 1.82 Å and 4 O at 1.87 to 1.90 Å. At a charge of 0, with three unpaired electrons and 97% of the atoms' spin on one Cr, it has 2 F at 1.92 Å and 4 O at 1.95 Å, where Al had 2 F at 1.82 Å and 4 O at 1.87 to 1.90 Å. At a charge of −1, with four unpaired electrons and 95% of the atoms' spin on one Cr, it has 2 F at 1.98 to 2.08 Å and 4 O at 1.99 to 2.13 Å, where Al had 2 F at 1.82 Å and 4 O at 1.87 to 1.90 Å.", "At a charge of +1 the defect can capture an electron from the conduction-band bottom, which frees 4.85 eV. The atoms then move, by 1.2 amu^½ Å in mass-weighted distance, and give 1.10 eV to phonons, so the emission peaks at 3.76 eV. Of that relaxation, 0.47 eV is the correction for the cell's size, mostly for the ions' polarisation beyond it. The motion and its forces are only those within the cell. By the forces that set off that motion, the phonons' mean energy is 91 meV. That makes the band 0.74 eV wide at half its height in the cold, and 0.77 eV at 300 K. The classical barrier to capture and the Huang–Rhys factor are too sensitive to the small forces that were left on the initial structure to be given. Any error in HSE06's gap passes into these energies. Stiff modes rule the phonons' mean energy, so a Huang–Rhys factor made from it would be a lower bound. This isn't the light of a transition within Cr's own d or f shells, which wasn't calculated. The electron is taken from its band's edge, though by this method it first traps itself in this crystal, by 0.31 eV, which would lower the zero-phonon line by as much. In our tests in GaN, this method's emission peaks were 0.15 to 0.9 eV too low.", "At a charge of +3 at least one starting structure didn't settle, or rearranged the whole cell, and is left out. Where Cr has a partly filled d or f shell, its levels are less sure, since r²SCAN misplaces such a shell. At a charge of +3 a state with two unpaired electrons lay lowest in PBEsol, but had some of its charge in a band. So the one that was kept, with no unpaired electrons, may be an excited state, and that charge more stable than it seems. That near the valence-band top, and at so high a charge, (+2/+1) may not lie in the gap at all, given the error of the correction for the cell's size.", "F₂ and O₂ are taken as no richer than at 1000 K and 1 bar, and all else is at 0 K. With the Fermi level less than 1.51 eV above the valence-band top, or less than 0.01 eV below the conduction-band bottom, its energy is below zero, so it would form until it had pushed the Fermi level back.", "At a charge of +3, where it isn't stable, the last carriers may be the band's own, which only so small a cell holds near the defect. The size correction reaches 2.8 eV, so the energy at a charge of +3 is less sure. The level (+2/+1) lies inside r²SCAN's own valence band, and would leave the gap if it moved with that edge to HSE06's. The level (0/−1) lies inside r²SCAN's own conduction band, and would leave the gap if it moved with that edge to HSE06's. The level (0/−1) lies so near the conduction-band bottom that the charge −1 may not be stable. By this method, the last hole at a charge of +2 is bound hardly more deeply, if at all, than one that traps itself in the perfect crystal, which gains 0.92 eV with its self-interaction avoided. So it may belong or pass to the host, and that charge may not be stable. By this method, the last electron at a charge of −1 is bound hardly more deeply, if at all, than one that traps itself in the perfect crystal, which gains 0.31 eV with its self-interaction avoided. So it may belong or pass to the host, and that charge may not be stable. Only the nearest neighbours are listed, so longer bonds may be left out. HSE06 often makes so wide a gap too narrow, by a few tenths of an eV or, in the widest, by over 2 eV, so levels may lie further from one edge or both than is given, and one just inside the true gap may be missed. The edges' error also passes into the formation energies of charged states, and of those with a shallow or localised carrier."]}, "run_times": {"this_property": ["Our DFT code, r²SCAN single point (36 atoms, 24 k-points): 13 s on 4 vCPUs (AMD EPYC).", "Our DFT code, HSE06 single point (36 atoms, 16 k-points): 64 s on 16 vCPUs (AMD EPYC).", "Our DFT code, r²SCAN single point with band energies (36 atoms, 54 k-points, bands at 4 k-points): 11 s on 16 vCPUs (AMD EPYC).", "Our DFT code, r²SCAN DFPT Γ-point phonons, permittivity and Born charges with their ground state (36 atoms, 24 k-points, further k-points of its own for the field's response): 81 s on 16 vCPUs (AMD EPYC).", "pydefect, finite-size charge corrections, 28 runs: 2 to 7 s each on 4 vCPUs (AMD EPYC), summing to 61 s.", "Our DFT code, r²SCAN single point, 6 runs (72 atoms, 1 k-point): from 50 s to 99 s (spin-polarised, charged cell) on 4 vCPUs (Intel Xeon), summing to 6.9 min.", "Its runs, timed or not, include those on the perfect crystal, and any on an element, but not those behind its hull of competing phases."]}}